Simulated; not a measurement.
{"formula": "Pb4Zr3TiO12", "space_group": "Cm", "property": "surface energy and band edges", "of": {"face": "(1 1 0)", "terminations": ["half a plane of O, with ZrTi at 1.88 Å beneath it as cut", "half a plane of O, with O at 0.10 Å and 2 Pb at 0.32 Å beneath it as cut"]}, "method": {"name": "r²SCAN on a slab", "program": "dft"}, "notes": ["The cut leaves half of one plane on each side, and a face that ends in a whole plane can have very different values.", "The cut breaks 4.3 Zr–O (2.02 to 2.28 Å), 1.4 Pb–O (2.41 Å) and 1.4 Ti–O (1.88 Å) bonds per nm², besides 14.5 Pb–O (2.82 to 3.04 Å) contacts, for the two new faces together.", "The slab's two sides differ, so its energy and stress are their means, and any pair of numbers is in the order of the terminations.", "The slab is bare and stoichiometric. A learned potential (PET-OMat) chose its cut and starting positions, from which r²SCAN relaxed it, with its middle held.", "The values leave out spin–orbit coupling.", "The remaining notes are on the crystal's structure and ground state.", "In a wide-gap oxide of Ti, V, Nb, Ta, Mo or W, the gap in r²SCAN is typically 0 to 15% below the measured edge of absorption, by our tests.", "With spin–orbit coupling a gap in r²SCAN is usually too narrow, so it needn't be nearer the real one than the gap without."], "caution": "Some of these results are doubtful; see the notes after them.", "structure": {"cell": {"a": 11.717, "b": 11.62, "c": 4.187, "beta": 91.04}, "sites": [["Pb", "2a", 0, 0, 0], ["Pb", "2a", 0.4882, 0, 0.0007], ["Pb", "4b", 0.2388, 0.2431, 0.9941], ["Zr", "2a", 0.7169, 0, 0.5518], ["Zr", "4b", 0.4684, 0.2524, 0.5506], ["Ti", "2a", 0.2217, 0, 0.5313], ["O", "2a", 0.2031, 0, 0.1003], ["O", "2a", 0.697, 0, 0.0725], ["O", "4b", 0.0772, 0.3811, 0.5991], ["O", "4b", 0.085, 0.1171, 0.6028], ["O", "4b", 0.324, 0.1224, 0.5955], ["O", "4b", 0.3277, 0.3656, 0.5997], ["O", "4b", 0.4475, 0.2468, 0.0699]], "relaxed_in": "r²SCAN", "starting_structure": "a calculated one from the Open Quantum Materials Database", "slab": {"atoms": 80, "thickness_A": 16.5, "surface_cell": {"a": 8.25, "b": 8.37, "gamma": 90.7}}}, "values": {"mean_surface_energy_J_per_m2": null, "ionisation_energy_eV": null, "electron_affinity_eV": null}, "ground_state": {"method": "r²SCAN", "program": "dft", "energy_above_hull_meV_per_atom": 34, "magnetic_order": "none"}, "notes_on_the_results": {"notes": ["More than 3.5 Å below the face, neighbouring atoms move 0.6 Å against each other as the slab relaxes, so it may no longer be a piece of this crystal. So its figures are unreliable, and none is given as a value."], "on_the_method": {"known_error": "None applies, since it gives no value."}}, "run_times": {"this_property": ["The learned potential PET-OMat, first guess at the structure, which DFT may not use (20 atoms): 13 s on 4 vCPUs (AMD EPYC).", "The learned potential PET-OMat, screening and relaxations of candidate slabs, 4 runs (at most 128 atoms): from 2.5 min (1 face) to 10 min (13 faces) on 16 vCPUs, summing to 20 min.", "r²SCAN single point, 16 runs: from 17 s (40 atoms, 3×3×3 k-mesh) to 11 min (120 atoms, 49 k-points, cell with vacuum) on 16 vCPUs (AMD EPYC), summing to 38 min.", "r²SCAN single point, 5 runs: from 26 s (20 atoms, 54 k-points) to 38 s (40 atoms, 6 k-points, cell with vacuum) on 4 vCPUs (AMD EPYC), summing to 2.7 min.", "r²SCAN relaxation in a fixed cell, 5 runs (cell with vacuum): from 38 s (40 atoms, 8 k-points, 8 steps) to 85 s (80 atoms, 4 k-points, 9 steps) on 16 vCPUs (AMD EPYC), summing to 5.0 min.", "r²SCAN single point with band energies, 2 runs (60 atoms, 10 k-points, bands at 26 k-points, cell with vacuum): 73 to 89 s each on 16 vCPUs (AMD EPYC).", "r²SCAN single point with band energies, 2 runs (20 atoms, bands at 1 k-point): 13 s (30 k-points) and 15 s (24 k-points) on 4 vCPUs (AMD EPYC).", "HSE06 single point with band energies (20 atoms, 24 k-points, bands at 2 k-points): 43 s on 16 vCPUs (AMD EPYC).", "HSE06 single point, 2 runs (40 atoms, 6 k-points, cell with vacuum): 11 to 12 min each on 16 vCPUs (AMD EPYC).", "Together these used 24 vCPU-hours.", "These runs were for 6 cuts of its faces together."]}}